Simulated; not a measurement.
{"formula": "SrMgAu2Si2", "space_group": "P-3m1", "property": "Bader charges", "method": {"name": "r²SCAN, with Bader's analysis of the density", "program": "our DFT code", "known_error": "In our tests on over 100 crystals, our DFT code's and VASP's mean charges of an element differed by 0.01 e in the median, and by about 0.3 e at most, in perchlorates, where our DFT code's match a calculation with all the electrons."}, "notes": ["A Bader charge is not an oxidation state: in a salt it's usually smaller, and in an alloy it also counts how the atoms share the space.", "Our own script averages the atoms' charges, and gives any maximum of the density on a bond between two like atoms of a non-metal or metalloid to those atoms.", "Electrons between the atoms, as in an electride, count as an atom's unless the density has a maximum there.", "The values leave out spin–orbit coupling."], "values": {"mean_charges_e": {"Sr": 1.41, "Mg": 1.65, "Au": -1.46, "Si": -0.08}, "mean_basin_volumes_Å3": {"Sr": 19.1, "Mg": 5.6, "Au": 28.1, "Si": 20.4}}, "structure": {"cell": {"a": 4.336, "c": 7.473}, "sites": [["Sr", "1a", 0, 0, 0], ["Mg", "1b", 0, 0, 0.5], ["Au", "2d", "1/3", "2/3", 0.3138], ["Si", "2d", "1/3", "2/3", 0.7115]], "relaxed_in": "r²SCAN", "starting_structure": "a calculated one from the Alexandria database"}, "ground_state": {"method": "r²SCAN", "program": "our DFT code", "energy_above_hull_meV_per_atom": 64, "magnetic_order": "none"}, "run_times": {"this_property": ["Our DFT code, r²SCAN single point with Bader charges (6 atoms, 972 k-points): 24 s on 4 vCPUs (AMD EPYC)."]}}